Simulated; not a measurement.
{"series": "A molecule breaks one of a surface atom's bonds (the etchant: H₂O; the proton's relay: none; the surface: Si₀.₅Ge₀.₅(100)-(2×1), with one H on each dimer atom; the site: 5; the bond: to *SiH (a dimer bond); the atom's bonds to the solid: 3)", "what_changes": "the atom's end groups", "about": "These values are gathered from the members' own records, and the series may have further members that aren't given here. A pair of members is compared in the methods that have both. The methods disagree on it if two put it in opposite orders, each by more than any stated margin, and it's otherwise too close to tell if one is within that margin. Signs are counted likewise. A percentage is null where the mean size is within the margin. Agreement between methods doesn't show that they're right.", "quantities": [{"quantity": "the barrier from the lowest earlier minimum on the surface to the saddle, in eV", "methods_and_checks": ["Plane-wave PAW DFT on slabs in VASP 6.6.1, with no zero-point terms. A learned potential proposed the structures, r²SCAN+rVV10 converged them, and any other method is a single point on those. Where 17 saddles from the same search were set against experiments, mostly for small molecules on silicon and metals, r²SCAN+rVV10's energy from the gas was off by 0.38 eV on average (70% of their mean size), and too low in 16. Against seven measured activation energies of eliminations from silanes, halodisilanes and germanes in the gas, r²SCAN+rVV10 with zero-point terms was off by 0.18 eV on average (8%), and missed our mark on the changes between like reactions (0.28 eV off, or about 100% of their mean size). On those molecules ωB97M-V (7%) and CCSD(T) (5%) met our marks. The highest step of one atom's removal didn't predict the measured activation energies of eight whole etches of Si and SiO₂, and missed our mark. Three of those, all by halogens or their atoms, had a stage for which no path to a stable product was found, and the other five were off by 0.8 eV on average (about 80%). These checks, and any counts of repeated searches, are from calculations in our DFT code, another code. The quickest 26 of 28 steps that were searched afresh in both codes had the same sort of outcome, though in one a search found only a part of the path. Their r²SCAN+rVV10 barriers and other energies differed by a mean 0.018 eV (under 2%), and by at most 0.05 eV but for two reaction energies (0.13 and 0.28 eV), whose searches probably found different products. The other 2 weren't compared. RPBE has no dispersion term, so can put a state that dispersion binds, as it does a large adsorbed molecule, far too high. The methods' agreement is therefore also counted without it. A value “on a cluster” is a hybrid's on the slab, corrected to the named method on a cluster that is cut from it, and so isn't independent of that hybrid's."], "members": [{"member": "(OH)", "note": "Its own record lists a doubt.", "r²SCAN+rVV10": 1.41, "HSE06-D3(BJ)": 1.43, "rev-vdW-DF2": 1.31, "RPBE": 1.39, "ωB97M-V on a cluster": 1.49}, {"member": "H", "note": "Its own record lists a doubt.", "r²SCAN+rVV10": 1.52, "HSE06-D3(BJ)": 1.52, "rev-vdW-DF2": 1.36, "RPBE": 1.38, "ωB97M-V on a cluster": 1.63}], "agreement": {"margin": 0.03, "all methods but RPBE and ωB97M-V on a cluster": {"on_each_member's_sign": {"agree": 2, "disagree": 0}, "on_each_pair's_order": {"agree": 1, "disagree": 0}}, "all methods": {"on_each_member's_sign": {"agree": 2, "disagree": 0}, "on_each_pair's_order": {"agree": 0, "disagree": 0, "too_close_to_tell": 1}}, "HSE06-D3(BJ) against r²SCAN+rVV10": {"on_each_member's_sign": {"agree": 2, "disagree": 0}, "on_each_pair's_order": {"agree": 1, "disagree": 0}, "mean_difference": 0.01, "mean_absolute_difference_as_percent_of_the_mean_size": 0.7, "mean_absolute_difference_in_changes_between_members_as_percent_of_their_mean_size": 18.2}, "rev-vdW-DF2 against r²SCAN+rVV10": {"on_each_member's_sign": {"agree": 2, "disagree": 0}, "on_each_pair's_order": {"agree": 1, "disagree": 0}, "mean_difference": -0.13, "mean_absolute_difference_as_percent_of_the_mean_size": 8.9, "mean_absolute_difference_in_changes_between_members_as_percent_of_their_mean_size": 54.5}, "RPBE against r²SCAN+rVV10": {"on_each_member's_sign": {"agree": 2, "disagree": 0}, "on_each_pair's_order": {"agree": 0, "disagree": 0, "too_close_to_tell": 1}, "mean_difference": -0.08, "mean_absolute_difference_as_percent_of_the_mean_size": 5.5, "mean_absolute_difference_in_changes_between_members_as_percent_of_their_mean_size": 109.1}, "ωB97M-V on a cluster against r²SCAN+rVV10": {"on_each_member's_sign": {"agree": 2, "disagree": 0}, "on_each_pair's_order": {"agree": 1, "disagree": 0}, "mean_difference": 0.095, "mean_absolute_difference_as_percent_of_the_mean_size": 6.5, "mean_absolute_difference_in_changes_between_members_as_percent_of_their_mean_size": 27.3}}}, {"quantity": "the largest rise on the whole way from the reactants to the products, any desorption included, in eV", "methods_and_checks": ["Plane-wave PAW DFT on slabs in VASP 6.6.1, with no zero-point terms. A learned potential proposed the structures, r²SCAN+rVV10 converged them, and any other method is a single point on those. Where 17 saddles from the same search were set against experiments, mostly for small molecules on silicon and metals, r²SCAN+rVV10's energy from the gas was off by 0.38 eV on average (70% of their mean size), and too low in 16. Against seven measured activation energies of eliminations from silanes, halodisilanes and germanes in the gas, r²SCAN+rVV10 with zero-point terms was off by 0.18 eV on average (8%), and missed our mark on the changes between like reactions (0.28 eV off, or about 100% of their mean size). On those molecules ωB97M-V (7%) and CCSD(T) (5%) met our marks. The highest step of one atom's removal didn't predict the measured activation energies of eight whole etches of Si and SiO₂, and missed our mark. Three of those, all by halogens or their atoms, had a stage for which no path to a stable product was found, and the other five were off by 0.8 eV on average (about 80%). These checks, and any counts of repeated searches, are from calculations in our DFT code, another code. The quickest 26 of 28 steps that were searched afresh in both codes had the same sort of outcome, though in one a search found only a part of the path. Their r²SCAN+rVV10 barriers and other energies differed by a mean 0.018 eV (under 2%), and by at most 0.05 eV but for two reaction energies (0.13 and 0.28 eV), whose searches probably found different products. The other 2 weren't compared. RPBE has no dispersion term, so can put a state that dispersion binds, as it does a large adsorbed molecule, far too high. The methods' agreement is therefore also counted without it. A value “on a cluster” is a hybrid's on the slab, corrected to the named method on a cluster that is cut from it, and so isn't independent of that hybrid's."], "members": [{"member": "(OH)", "note": "Its own record lists a doubt.", "r²SCAN+rVV10": 1.41, "HSE06-D3(BJ)": 1.43, "rev-vdW-DF2": 1.31, "RPBE": 1.39, "ωB97M-V on a cluster": 1.49}, {"member": "H", "note": "Its own record lists a doubt.", "r²SCAN+rVV10": 1.52, "HSE06-D3(BJ)": 1.52, "rev-vdW-DF2": 1.36, "RPBE": 1.52, "ωB97M-V on a cluster": 1.63}], "agreement": {"margin": 0.03, "all methods but RPBE and ωB97M-V on a cluster": {"on_each_member's_sign": {"agree": 2, "disagree": 0}, "on_each_pair's_order": {"agree": 1, "disagree": 0}}, "all methods": {"on_each_member's_sign": {"agree": 2, "disagree": 0}, "on_each_pair's_order": {"agree": 1, "disagree": 0}}, "HSE06-D3(BJ) against r²SCAN+rVV10": {"on_each_member's_sign": {"agree": 2, "disagree": 0}, "on_each_pair's_order": {"agree": 1, "disagree": 0}, "mean_difference": 0.01, "mean_absolute_difference_as_percent_of_the_mean_size": 0.7, "mean_absolute_difference_in_changes_between_members_as_percent_of_their_mean_size": 18.2}, "rev-vdW-DF2 against r²SCAN+rVV10": {"on_each_member's_sign": {"agree": 2, "disagree": 0}, "on_each_pair's_order": {"agree": 1, "disagree": 0}, "mean_difference": -0.13, "mean_absolute_difference_as_percent_of_the_mean_size": 8.9, "mean_absolute_difference_in_changes_between_members_as_percent_of_their_mean_size": 54.5}, "RPBE against r²SCAN+rVV10": {"on_each_member's_sign": {"agree": 2, "disagree": 0}, "on_each_pair's_order": {"agree": 1, "disagree": 0}, "mean_difference": -0.01, "mean_absolute_difference_as_percent_of_the_mean_size": 0.7, "mean_absolute_difference_in_changes_between_members_as_percent_of_their_mean_size": 18.2}, "ωB97M-V on a cluster against r²SCAN+rVV10": {"on_each_member's_sign": {"agree": 2, "disagree": 0}, "on_each_pair's_order": {"agree": 1, "disagree": 0}, "mean_difference": 0.095, "mean_absolute_difference_as_percent_of_the_mean_size": 6.5, "mean_absolute_difference_in_changes_between_members_as_percent_of_their_mean_size": 27.3}}}, {"quantity": "the saddle's energy from the gas, in eV", "methods_and_checks": ["Plane-wave PAW DFT on slabs in VASP 6.6.1, with no zero-point terms. A learned potential proposed the structures, r²SCAN+rVV10 converged them, and any other method is a single point on those. Where 17 saddles from the same search were set against experiments, mostly for small molecules on silicon and metals, r²SCAN+rVV10's energy from the gas was off by 0.38 eV on average (70% of their mean size), and too low in 16. Against seven measured activation energies of eliminations from silanes, halodisilanes and germanes in the gas, r²SCAN+rVV10 with zero-point terms was off by 0.18 eV on average (8%), and missed our mark on the changes between like reactions (0.28 eV off, or about 100% of their mean size). On those molecules ωB97M-V (7%) and CCSD(T) (5%) met our marks. The highest step of one atom's removal didn't predict the measured activation energies of eight whole etches of Si and SiO₂, and missed our mark. Three of those, all by halogens or their atoms, had a stage for which no path to a stable product was found, and the other five were off by 0.8 eV on average (about 80%). These checks, and any counts of repeated searches, are from calculations in our DFT code, another code. The quickest 26 of 28 steps that were searched afresh in both codes had the same sort of outcome, though in one a search found only a part of the path. Their r²SCAN+rVV10 barriers and other energies differed by a mean 0.018 eV (under 2%), and by at most 0.05 eV but for two reaction energies (0.13 and 0.28 eV), whose searches probably found different products. The other 2 weren't compared. RPBE has no dispersion term, so can put a state that dispersion binds, as it does a large adsorbed molecule, far too high. The methods' agreement is therefore also counted without it. A value “on a cluster” is a hybrid's on the slab, corrected to the named method on a cluster that is cut from it, and so isn't independent of that hybrid's."], "members": [{"member": "(OH)", "note": "Its own record lists a doubt.", "r²SCAN+rVV10": 0.9, "HSE06-D3(BJ)": 0.97, "rev-vdW-DF2": 0.85, "RPBE": 1.36, "ωB97M-V on a cluster": 1.03}, {"member": "H", "note": "Its own record lists a doubt.", "r²SCAN+rVV10": 1.26, "HSE06-D3(BJ)": 1.29, "rev-vdW-DF2": 1.14, "RPBE": 1.52, "ωB97M-V on a cluster": 1.41}], "agreement": {"margin": 0.03, "all methods but RPBE and ωB97M-V on a cluster": {"on_each_member's_sign": {"agree": 2, "disagree": 0}, "on_each_pair's_order": {"agree": 1, "disagree": 0}}, "all methods": {"on_each_member's_sign": {"agree": 2, "disagree": 0}, "on_each_pair's_order": {"agree": 1, "disagree": 0}}, "HSE06-D3(BJ) against r²SCAN+rVV10": {"on_each_member's_sign": {"agree": 2, "disagree": 0}, "on_each_pair's_order": {"agree": 1, "disagree": 0}, "mean_difference": 0.05, "mean_absolute_difference_as_percent_of_the_mean_size": 4.6, "mean_absolute_difference_in_changes_between_members_as_percent_of_their_mean_size": 11.1}, "rev-vdW-DF2 against r²SCAN+rVV10": {"on_each_member's_sign": {"agree": 2, "disagree": 0}, "on_each_pair's_order": {"agree": 1, "disagree": 0}, "mean_difference": -0.085, "mean_absolute_difference_as_percent_of_the_mean_size": 7.9, "mean_absolute_difference_in_changes_between_members_as_percent_of_their_mean_size": 19.4}, "RPBE against r²SCAN+rVV10": {"on_each_member's_sign": {"agree": 2, "disagree": 0}, "on_each_pair's_order": {"agree": 1, "disagree": 0}, "mean_difference": 0.36, "mean_absolute_difference_as_percent_of_the_mean_size": 33.3, "mean_absolute_difference_in_changes_between_members_as_percent_of_their_mean_size": 55.6}, "ωB97M-V on a cluster against r²SCAN+rVV10": {"on_each_member's_sign": {"agree": 2, "disagree": 0}, "on_each_pair's_order": {"agree": 1, "disagree": 0}, "mean_difference": 0.14, "mean_absolute_difference_as_percent_of_the_mean_size": 13.0, "mean_absolute_difference_in_changes_between_members_as_percent_of_their_mean_size": 5.6}}}, {"quantity": "the adsorption energy, in eV", "methods_and_checks": ["Plane-wave PAW DFT on slabs in VASP 6.6.1, with no zero-point terms. A learned potential proposed the structures, r²SCAN+rVV10 converged them, and any other method is a single point on those. Where 17 saddles from the same search were set against experiments, mostly for small molecules on silicon and metals, r²SCAN+rVV10's energy from the gas was off by 0.38 eV on average (70% of their mean size), and too low in 16. Against seven measured activation energies of eliminations from silanes, halodisilanes and germanes in the gas, r²SCAN+rVV10 with zero-point terms was off by 0.18 eV on average (8%), and missed our mark on the changes between like reactions (0.28 eV off, or about 100% of their mean size). On those molecules ωB97M-V (7%) and CCSD(T) (5%) met our marks. The highest step of one atom's removal didn't predict the measured activation energies of eight whole etches of Si and SiO₂, and missed our mark. Three of those, all by halogens or their atoms, had a stage for which no path to a stable product was found, and the other five were off by 0.8 eV on average (about 80%). These checks, and any counts of repeated searches, are from calculations in our DFT code, another code. The quickest 26 of 28 steps that were searched afresh in both codes had the same sort of outcome, though in one a search found only a part of the path. Their r²SCAN+rVV10 barriers and other energies differed by a mean 0.018 eV (under 2%), and by at most 0.05 eV but for two reaction energies (0.13 and 0.28 eV), whose searches probably found different products. The other 2 weren't compared. RPBE has no dispersion term, so can put a state that dispersion binds, as it does a large adsorbed molecule, far too high. The methods' agreement is therefore also counted without it. A value “on a cluster” is a hybrid's on the slab, corrected to the named method on a cluster that is cut from it, and so isn't independent of that hybrid's."], "members": [{"member": "(OH)", "note": "Its own record lists a doubt.", "r²SCAN+rVV10": -0.5, "HSE06-D3(BJ)": -0.46, "rev-vdW-DF2": -0.46, "RPBE": -0.03, "ωB97M-V on a cluster": -0.46}, {"member": "H", "note": "Its own record lists a doubt.", "r²SCAN+rVV10": -0.26, "HSE06-D3(BJ)": -0.23, "rev-vdW-DF2": -0.22, "RPBE": 0.13, "ωB97M-V on a cluster": -0.22}], "agreement": {"margin": 0.03, "all methods but RPBE and ωB97M-V on a cluster": {"on_each_member's_sign": {"agree": 2, "disagree": 0}, "on_each_pair's_order": {"agree": 1, "disagree": 0}}, "all methods": {"on_each_member's_sign": {"agree": 0, "disagree": 1, "too_close_to_tell": 1}, "on_each_pair's_order": {"agree": 1, "disagree": 0}}, "HSE06-D3(BJ) against r²SCAN+rVV10": {"on_each_member's_sign": {"agree": 2, "disagree": 0}, "on_each_pair's_order": {"agree": 1, "disagree": 0}, "mean_difference": 0.035, "mean_absolute_difference_as_percent_of_the_mean_size": 9.2, "mean_absolute_difference_in_changes_between_members_as_percent_of_their_mean_size": 4.2}, "rev-vdW-DF2 against r²SCAN+rVV10": {"on_each_member's_sign": {"agree": 2, "disagree": 0}, "on_each_pair's_order": {"agree": 1, "disagree": 0}, "mean_difference": 0.04, "mean_absolute_difference_as_percent_of_the_mean_size": 10.5, "mean_absolute_difference_in_changes_between_members_as_percent_of_their_mean_size": 0.0}, "RPBE against r²SCAN+rVV10": {"on_each_member's_sign": {"agree": 0, "disagree": 1, "too_close_to_tell": 1}, "on_each_pair's_order": {"agree": 1, "disagree": 0}, "mean_difference": 0.43, "mean_absolute_difference_as_percent_of_the_mean_size": 113.2, "mean_absolute_difference_in_changes_between_members_as_percent_of_their_mean_size": 33.3}, "ωB97M-V on a cluster against r²SCAN+rVV10": {"on_each_member's_sign": {"agree": 2, "disagree": 0}, "on_each_pair's_order": {"agree": 1, "disagree": 0}, "mean_difference": 0.04, "mean_absolute_difference_as_percent_of_the_mean_size": 10.5, "mean_absolute_difference_in_changes_between_members_as_percent_of_their_mean_size": 0.0}}}, {"quantity": "the reaction energy, in eV", "methods_and_checks": ["Plane-wave PAW DFT on slabs in VASP 6.6.1, with no zero-point terms. A learned potential proposed the structures, r²SCAN+rVV10 converged them, and any other method is a single point on those. Where 17 saddles from the same search were set against experiments, mostly for small molecules on silicon and metals, r²SCAN+rVV10's energy from the gas was off by 0.38 eV on average (70% of their mean size), and too low in 16. Against seven measured activation energies of eliminations from silanes, halodisilanes and germanes in the gas, r²SCAN+rVV10 with zero-point terms was off by 0.18 eV on average (8%), and missed our mark on the changes between like reactions (0.28 eV off, or about 100% of their mean size). On those molecules ωB97M-V (7%) and CCSD(T) (5%) met our marks. The highest step of one atom's removal didn't predict the measured activation energies of eight whole etches of Si and SiO₂, and missed our mark. Three of those, all by halogens or their atoms, had a stage for which no path to a stable product was found, and the other five were off by 0.8 eV on average (about 80%). These checks, and any counts of repeated searches, are from calculations in our DFT code, another code. The quickest 26 of 28 steps that were searched afresh in both codes had the same sort of outcome, though in one a search found only a part of the path. Their r²SCAN+rVV10 barriers and other energies differed by a mean 0.018 eV (under 2%), and by at most 0.05 eV but for two reaction energies (0.13 and 0.28 eV), whose searches probably found different products. The other 2 weren't compared. RPBE has no dispersion term, so can put a state that dispersion binds, as it does a large adsorbed molecule, far too high. The methods' agreement is therefore also counted without it. A value “on a cluster” is a hybrid's on the slab, corrected to the named method on a cluster that is cut from it, and so isn't independent of that hybrid's."], "members": [{"member": "(OH)", "note": "Its own record lists a doubt.", "r²SCAN+rVV10": -0.4, "HSE06-D3(BJ)": -0.26, "rev-vdW-DF2": -0.31, "RPBE": 0.23, "ωB97M-V on a cluster": -0.41}, {"member": "H", "note": "Its own record lists a doubt. It's to the lowest product found. The path's own is -0.08 eV in r²SCAN+rVV10. ", "r²SCAN+rVV10": -0.18, "HSE06-D3(BJ)": -0.06, "rev-vdW-DF2": -0.13, "RPBE": 0.35}], "agreement": {"margin": 0.03, "all methods but RPBE and ωB97M-V on a cluster": {"on_each_member's_sign": {"agree": 2, "disagree": 0}, "on_each_pair's_order": {"agree": 1, "disagree": 0}}, "all methods": {"on_each_member's_sign": {"agree": 0, "disagree": 2}, "on_each_pair's_order": {"agree": 1, "disagree": 0}}, "HSE06-D3(BJ) against r²SCAN+rVV10": {"on_each_member's_sign": {"agree": 2, "disagree": 0}, "on_each_pair's_order": {"agree": 1, "disagree": 0}, "mean_difference": 0.13, "mean_absolute_difference_as_percent_of_the_mean_size": 44.8, "mean_absolute_difference_in_changes_between_members_as_percent_of_their_mean_size": 9.1}, "rev-vdW-DF2 against r²SCAN+rVV10": {"on_each_member's_sign": {"agree": 2, "disagree": 0}, "on_each_pair's_order": {"agree": 1, "disagree": 0}, "mean_difference": 0.07, "mean_absolute_difference_as_percent_of_the_mean_size": 24.1, "mean_absolute_difference_in_changes_between_members_as_percent_of_their_mean_size": 18.2}, "RPBE against r²SCAN+rVV10": {"on_each_member's_sign": {"agree": 0, "disagree": 2}, "on_each_pair's_order": {"agree": 1, "disagree": 0}, "mean_difference": 0.58, "mean_absolute_difference_as_percent_of_the_mean_size": 200.0, "mean_absolute_difference_in_changes_between_members_as_percent_of_their_mean_size": 45.5}}}]}